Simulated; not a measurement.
{"formula": "Ca2RhAg", "space_group": "P4/mmm", "property": "electric field gradients and quadrupole couplings", "method": {"name": "r²SCAN", "program": "dft", "known_error": "In our tests on 74 crystals, 83 quadrupole couplings of various elements lay typically 10% from the measured ones, and within 25% four times in five, though small ones can be far off."}, "notes": ["The gradients are for atoms at rest. Vzz is the tensor's principal value of largest size. A coupling is the size of eQVzz/h, for the isotope's tabulated quadrupole moment Q (Stone, IAEA, INDC(NDS)-0833, 2021)."], "caution": "Some of these results are doubtful; see the notes after them.", "values": {"sites": {"Ca": {"Vzz_1e21_V_per_m2": -1.7, "asymmetry": 0.4, "Vzz_axis": "at right angles to c", "isotope": "43Ca", "quadrupole_coupling_size_MHz": 1.68, "highest_NQR_line_MHz": 0.354}, "Rh": {"Vzz_1e21_V_per_m2": -3.84, "asymmetry": 0.0}, "Ag": {"Vzz_1e21_V_per_m2": 1.98, "asymmetry": 0.0}}}, "structure": {"cell": {"a": 5.041, "c": 3.455}, "sites": [["Ca", "2e", 0, 0.5, 0.5], ["Rh", "1a", 0, 0, 0], ["Ag", "1c", 0.5, 0.5, 0]], "relaxed_in": "r²SCAN", "starting_structure": "a calculated one from the Alexandria database"}, "ground_state": {"method": "r²SCAN", "program": "dft", "energy_above_hull_meV_per_atom": 73, "magnetic_order": "none"}, "notes_on_the_results": {"notes": ["At Rh and Ag, a coarser mesh of k-points may change the gradient by up to a quarter, or by 0.04 × 10²¹ V/m² where it is small.", "The remaining notes are on the crystal's structure and ground state.", "Another structure of this formula, one from Alexandria in space group P4/mmm too but with its atoms arranged differently, lies 49 meV per atom below the crystal."]}, "run_times": {"this_property": ["r²SCAN single point with electric field gradients (4 atoms, 11,552 k-points): 22 s on 16 vCPUs (Intel Xeon).", "r²SCAN single point with electric field gradients (4 atoms, 4,352 k-points): 40 s on 4 vCPUs (Intel Xeon).", "Together these used 8.5 vCPU-minutes."]}}